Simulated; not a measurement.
{"formula": "Sr3Ga3SbSi2O14", "space_group": "P321", "property": "point defect", "of": {"defect": "Sb vacancy"}, "method": {"name": "HSE06 supercell at one k-point, with the atoms held where r²SCAN left them after a search in PBEsol, and corrected for its size", "program": "VASP 6.6.1, with our DFT code for the band gap and the permittivities, and pydefect 0.10.1 for the correction", "known_error": "This sort of defect wasn't checked systematically, but donors' levels deeper than 0.1 eV were 0.3 eV from measured ones on average, and anion vacancies' 0.5 eV; it binds localised holes less deeply than our study in r²SCAN, by up to 2 eV in the widest gaps."}, "notes": ["Charges from +1 to −5 were calculated, in a supercell of 69 atoms whose images lie 9.7 Å apart. There, at one mean-value k-point, away from Γ, VASP relaxed 56 defect structures with PBEsol, and then, with r²SCAN, the best at each charge that the defect held. A relaxation stops, often at its first step in the second functional, once it is predicted to gain under 4 meV more in the first or 8 meV in the second, and that gain is counted. One that runs out of steps may have up to 50 meV left. The size correction (after Kumagai and Oba) uses a static permittivity of 10.7 to 16.2 by axis.", "VASP then ran HSE06 on seven of the defect's structures and on the perfect cell, with the atoms held. Those are the states that were stable in r²SCAN or might become so, and the hybrid hasn't tested any other charge. The valence-band top is the perfect cell's highest level, moved by r²SCAN's step from its k-point to the true top, and the gap of 5.5 eV is HSE06's by our DFT code. These values leave out spin–orbit coupling, which hardly changes the ground state's gap.", "Only the nearest neighbours are listed, so longer bonds may be left out.", "The remaining notes are on the crystal's structure and ground state.", "The gap in r²SCAN is typically 20 to 30% too narrow, by our tests."], "caution": "Some of these results are doubtful; see the notes after them.", "structure": {"cell": {"a": 8.286, "c": 5.091}, "sites": [["Sr", "3e", 0.4324, 0, 0], ["Ga", "3f", 0.7493, 0, 0.5], ["Sb", "1a", 0, 0, 0], ["Si", "2d", "1/3", "2/3", 0.4674], ["O", "2d", "1/3", "2/3", 0.7812], ["O", "6g", 0.094, 0.2223, 0.7711], ["O", "6g", 0.1681, 0.6952, 0.3348]], "relaxed_in": "r²SCAN", "starting_structure": "a calculated one from the Materials Cloud three-dimensional crystals database, as copied in the data set Massive Atomic Diversity"}, "values": {"host_band_gap_eV": 5.51, "stable_charges": null, "transition_levels": [{"charges": "+1/-1", "above_valence_band_eV": 1.81, "below_conduction_band_eV": 3.7}, {"charges": "-1/-2", "above_valence_band_eV": 2.82, "below_conduction_band_eV": 2.69}, {"charges": "-2/-3", "above_valence_band_eV": null, "below_conduction_band_eV": null}, {"charges": "-3/-5", "above_valence_band_eV": null, "below_conduction_band_eV": null}]}, "ground_state": {"method": "r²SCAN", "program": "our DFT code", "energy_above_hull_meV_per_atom": 0, "magnetic_order": "none"}, "notes_on_the_results": {"notes": ["The study in r²SCAN has these doubts. The closed shell at a charge of −3 came out unstable beside a stable open one, from whose structure it wasn't started. So a lower form or spin of it may have been missed, and its energy and levels aren't settled. That charge may be the lowest in mid-gap, so the energy there isn't settled. By this method a hole also traps itself in the perfect crystal, by 1.07 eV, so no more than the rest of its depth binds it to the defect. The hybrid ran only on its structures, so a level beside a charge of −3 isn't settled here either.", "A hybrid can put a charge's structures and spins in another order than r²SCAN does, and tends to favour bonds between anions. So any other one that r²SCAN had relaxed was to be repeated too, if by r²SCAN's differences of energy it would come within 0.2 eV of being stable in HSE06, or within 0.8 eV where it has more such bonds than r²SCAN's choice. That added three runs, at a charge of +1, −1 and −4. For the charge of +1, a state with one more such bond and no unpaired electron lies 0.12 eV below the first one that HSE06 ran, and takes its place. r²SCAN had put it 0.27 eV above its own choice.", "As the Fermi level rises through the gap, the defect's charge seems to go from +1 to −1, then −2, then −3, then −5. (+1/−1) lies 1.81 eV above the valence-band top and 3.70 eV below the conduction-band bottom. It takes more than one electron at once, but there the charge 0 lies 0.07 eV higher, so near that a negative U isn't shown. (−1/−2) lies 2.82 eV above the valence-band top and 2.69 eV below the conduction-band bottom. (−2/−3) isn't settled, and came out 3.39 eV above the valence-band top and 2.13 eV below the conduction-band bottom. (−3/−5) isn't settled, and came out 3.48 eV above the valence-band top and 2.03 eV below the conduction-band bottom. It takes more than one electron at once, but there the charge −4 lies 0.03 eV higher, so near that a negative U isn't shown.", "Counting from the valence-band top, the study from r²SCAN's energies, in the same gap, has (+1/0) at 1.69 eV; (0/−1) at 2.00 eV; (−1/−2) at 2.74 eV; (−2/−4) unsettled at 3.05 eV; (−4/−5) at 3.98 eV. That study's energy at a charge of −4 isn't plain r²SCAN's, whose self-interaction tends to spread a carrier. The trapped hole's energy is taken from its orbital, as calculated in the same structure without that carrier. Not all of that study's levels are settled.", "At a charge of −5, its 6 nearest O (at first 1.98 Å away) move about 0.4 Å outwards. At a charge of −3, one O atom nearby moves 1.1 Å, and then has 1 O at 1.48 Å, while 5 other O atoms move 0.6 to 1.1 Å. At a charge of −2, with one unpaired electron and 96% of the atoms' spin on two O, one O atom nearby moves 1.6 Å, and then has 1 O at 1.35 Å, while one other O atom moves 0.9 Å. At a charge of −1, one O atom nearby moves 1.8 Å, into the empty site, and then has 2 O at 1.44 to 1.47 Å. At a charge of +1, one O atom nearby moves 1.9 Å, into the empty site, and then has 2 O at 1.44 to 1.47 Å, while one other O atom moves 0.9 Å, and 5 atoms have between them formed 3 O–O bonds of 1.44 to 1.51 Å.", "At a charge of 0, HSE06 leaves a force of 1.5 eV/Å, net of any in the perfect cell, on an atom of a localised state that misses being stable by 0.07 eV, so that state might gain up to some tenths of an eV by relaxing. With self-interaction taken out, the study in r²SCAN traps a hole 3.98 eV from the valence-band top, at a charge of −4. Methods can differ by half an eV or more on such a carrier, even on one structure.", "At a charge of −3 or above, the vacancy's holes can bond the anions around it in many ways. So further starting structures brought those anions together, or moved one towards the empty site. The most promising new structures, if any, were also relaxed in r²SCAN, and count where it finds them clearly lower. A still lower one isn't ruled out. At a charge of −5 the correction for the cell's size is 5.6 eV. It takes the charge as a point, and hasn't been tested here at so high a charge, so what rests on that state is less sure than usual.", "HSE06 often makes so wide a gap too narrow, by a few tenths of an eV or, in the widest, by over 2 eV, so levels may lie further from one edge or both than is given, and one just inside the true gap may be missed."]}, "run_times": {"this_property": ["Our DFT code, r²SCAN single point (23 atoms, 36 k-points): 17 s on 4 vCPUs (AMD EPYC).", "Our DFT code, HSE06 single point with band energies (23 atoms, 36 k-points, bands at 2 k-points): 90 s on 16 vCPUs (AMD EPYC).", "Our DFT code, r²SCAN single point with band energies (23 atoms, 72 k-points, bands at 4 k-points): 17 s on 4 vCPUs (AMD EPYC).", "Our DFT code, r²SCAN DFPT Γ-point phonons, permittivity and Born charges with their ground state (23 atoms, 36 k-points, further k-points of its own for the field's response): 61 s on 16 vCPUs (AMD EPYC).", "pydefect, finite-size charge corrections, 74 runs: 2 to 7 s each on 4 vCPUs, summing to 3.1 min.", "Its runs, timed or not, include those on the perfect crystal, and the semilocal search for the defect's structures."]}}